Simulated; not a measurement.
{"formula": "V2Mn2Co2GeSi", "space_group": "P-4m2", "property": "magnetocrystalline anisotropy and orbital moments", "method": {"name": "r²SCAN with spin–orbit coupling, in the projected form, by second variation, summed by tetrahedra, without the spins' canting", "program": "dft", "known_error": "On 20 ferromagnetic metals in our tests, given their measured structures and orders, it had the measured easy direction for 16 and the anisotropy constant within a factor of two for 10, but another order can reverse its sign. r²SCAN has no unique form for spins that can tilt. On 60 random magnets with small cells, in the DFT code but with smearing, older PAW data and coarser k-meshes, the spin–orbit part in its multicollinear form, which we trust less, differed from the projected form's by a median of 21%, and had the other sign for 6."}, "notes": ["In the calculated order, spins are opposed in all of the Mn–V2 pairs at 2.45 Å and in all of the Mn–V1 pairs at 2.47 Å. An element's sites are numbered as they come in the structure. The real crystal's pattern can be another.", "The anisotropy is for 0 K, and includes the dipolar energy. We haven't tested the orbital moments against measurements.", "The remaining notes are on the crystal's structure and ground state.", "r²SCAN puts the magnetic metals Cr, Fe and Co too low in energy beside many of their compounds, so one that has been made can seem unstable, most of all where that element is among its competing phases.", "r²SCAN can give a metal moments that are too large, or that the real one lacks, and can choose the wrong order."], "caution": "Some of these results are doubtful; see the notes after them.", "values": {"anisotropy_constant_MJ_per_m3": 0.011, "anisotropy_energy_meV_per_magnetic_atom": 0.0011, "easy_axis": "c", "direction_is_clear_of_the_k_point_error": false, "spin_magnetisation_T": 0.25, "orbital_moments_μB": {"spins along c": {"V1": -0.002, "Mn": 0.014, "Co": 0.031}, "spins along a": {"V1": -0.002, "Mn": 0.014, "Co": 0.031}}}, "structure": {"cell": {"a": 4.011, "c": 5.689}, "sites": [["V", "1a", 0, 0, 0], ["V", "1c", 0.5, 0.5, 0.5], ["Mn", "2g", 0, 0.5, 0.254], ["Co", "2g", 0, 0.5, 0.7436], ["Ge", "1b", 0.5, 0.5, 0], ["Si", "1d", 0, 0, 0.5]], "relaxed_in": "r²SCAN", "starting_structure": "a calculated one from the Open Quantum Materials Database"}, "ground_state": {"method": "r²SCAN", "program": "dft", "energy_above_hull_meV_per_atom": 145, "magnetic_order": "ferrimagnetic"}, "notes_on_the_results": {"notes": ["Spin–orbit coupling is added to the collinear state by second variation. In r²SCAN the spin moments within atomic spheres are V1 0.80, V2 0.67, Mn −0.86, Co 1.16 μB. The magnetic atoms are taken to be those of V1, V2, Mn and Co.", "The easy axis comes out as c. Spins at right angles to it, along a, cost 0.0011 meV per magnetic atom more, so K = 0.0115 MJ/m³, to within about 0.0271 from the k-points and how they are summed. K is too near its error, so which direction is easier isn't settled.", "In meV per magnetic atom, the energy along a less that along c is made of +0.0011 from spin–orbit coupling in second variation with smearing, +0.0000 from removing the smearing and +0.0000 from the dipolar fields between the atoms (without a sample's shape). Half the change in each element's spin–orbit energy is V −0.0002, Mn +0.0002, Co +0.0010, Ge +0.0000, Si +0.0000. That splits what two elements cause together equally between them, and would add up to the first part if second order were exact.", "Orbital moments are means over a site's atoms, projected on orthogonalised (Löwdin) atomic orbitals, in second variation, and positive where parallel to the atom's spin.", "The anisotropy field 2|K|/M would be 0.113 T and the hardness 0.47, but no field, magnetic hardness or energy product is given as a value, since K's sign isn't settled.", "The dipolar part is summed over the spin density of the run without spin–orbit coupling. It leaves out each atom's field on itself, taking an atom to be all the points that lie nearest to it.", "In its projected form, r²SCAN sees the spin density only along the direction that is being tested, so a tilt of the spins away from that direction has no exchange field. Symmetry lets the spins cant when they lie along some of these directions. The projected form leaves out the energy of that canting, which can exceed the whole anisotropy, and reverse its sign.", "The finest k-mesh has 4,536 points. The directions' energies are summed on it by tetrahedra, which have no smearing but converge more slowly with the k-mesh. The density, the spin and orbital moments and the elements' shares have a Gaussian smearing of 0.1 eV. The PAW data and the cutoff, of 561 eV, are the defaults of the DFT code."]}, "run_times": {"this_property": ["r²SCAN single point (8 atoms, 567 k-points, spin-polarised): 31 s on 4 vCPUs (Intel Xeon).", "NumPy and SciPy, dipolar sum over the spin density: 4 s on 4 vCPUs (Intel Xeon).", "r²SCAN single point with force-theorem magnetic anisotropy, continued from the converged state (8 atoms, 567 k-points, 4,536-point k-mesh for the non-self-consistent bands, spin-polarised): 4.5 min on 4 vCPUs (Intel Xeon).", "Together these used 20 vCPU-minutes."]}}